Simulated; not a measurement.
{"formula": "Cd3As2", "space_group": "I4_1/acd", "property": "relaxed structure and ground state", "method": {"name": "r²SCAN+D3", "program": "dft", "in_general": "The crystal is relaxed with density functional theory in a plane-wave PAW code, using r²SCAN+D3, with spin. That is r²SCAN, a meta-GGA functional, with the D3(BJ) correction for dispersion forces. DFT starts from a learned potential's guess (PET-MAD or PET-OMat) where that lies near the starting structure, and from the starting structure too where the guess goes far. A few collinear magnetic orders are tried wherever a moment survives, and the relaxation keeps the starting symmetry unless such an order lowers it. All this is at 0 K, for perfectly ordered crystals, without zero-point energy, spin–orbit coupling or a Hubbard U. D3 adds an attraction between pairs of atoms, whose strength goes by their elements and their numbers of neighbours. It is used with Becke–Johnson damping and without its three-body term. D4 has one, but its pair terms differ too, since they depend on charges and have other fitted numbers. In the binding between layers, chains or molecules, that difference outweighed the triples in about half of 38 crystals that we compared. For some elements the pairs' strength can change abruptly with the number of neighbours, which put steps of up to 75 meV per atom in the energies of their measured crystals as we scaled the cells. Such steps turned up with Cr, Mn, Fe, Co, Ni, Ge, Mo, Tc, Ru, Pd, In, Sn, W, Re, Tl and Pb, though seldom with some of them."}, "structure": {"origin_choice": 2, "cell": {"a": 12.635, "c": 25.485}, "sites": [["Cd", "32g", 0.1071, 0.1387, 0.3224], ["Cd", "32g", 0.1187, 0.1059, 0.0628], ["Cd", "32g", 0.1198, 0.1102, 0.6976], ["As", "16d", 0, 0.25, 0.2504], ["As", "16e", 0.2388, 0, 0.25], ["As", "32g", 0.0083, 0.0039, 0.627]], "relaxed_in": "r²SCAN+D3", "starting_structure": "a measured one from the Crystallography Open Database", "before_relaxation": {"space_group": "I4_1/acd", "origin_choice": 2, "cell": {"a": 12.633, "c": 25.427}, "sites": [["Cd", "32g", 0.1078, 0.1383, 0.3225], ["Cd", "32g", 0.1188, 0.1061, 0.0625], ["Cd", "32g", 0.1196, 0.1105, 0.6975], ["As", "16d", 0, 0.25, 0.2507], ["As", "16e", 0.2392, 0, 0.25], ["As", "32g", 0.0079, 0.004, 0.6268]]}}, "values": {"volume_Å3_per_atom": 25.43, "density_g_per_cm3": 6.36, "formation_energy_eV_per_atom": -0.159, "band_gap_eV": 0.0, "magnetic_order": "none"}, "measured": ["Measured at 100 K: a = 12.633 Å and c = 25.427 Å (Ali et al., Inorganic Chemistry, 2014; COD 4337945). The relaxed volume is 0.3% larger. In the measured cell, the relaxed fractional coordinates put every atom within 0.01 Å of its measured place."], "notes_on_the_results": {"notes": ["Relaxed Cd₃As₂: space group I4_1/acd, 80 atoms in the primitive cell, 25.43 Å³ per atom, 6.36 g/cm³", "Neighbours: Cd1 has 4 As (3 at 2.65 to 2.68 and 1 at 3.04 Å) [CdAs₄ tetrahedron, uneven bonds, angles 99 to 118°]. Cd2 has 4 As at 2.60 to 2.94 Å and 5 Cd at 3.20 to 3.48 Å [CdAs₄ tetrahedron, uneven bonds, angles 99 to 123°]. Cd3 has 4 As at 2.63 to 2.99 Å and 2 Cd at 3.29 and 3.36 Å [CdAs₄ tetrahedron, uneven bonds, angles 98 to 118°]. As1 has 6 Cd (2 at 2.68, 2 at 2.69 and 2 at 2.86 Å). As2 has 6 Cd (2 at 2.60, 2 at 2.63 and 2 at 3.04 Å). As3 has 6 Cd at 2.63 to 2.99 Å.", "Formation energy: −0.159 eV per atom, from hcp Cd (space group P6_3/mmc) and grey As (space group R-3m).", "Magnetism: no moments. No lower state came from starting with parallel spins.", "Band gap (r²SCAN+D3): none, or under 0.05 eV, as the valence and conduction bands touch or nearly do. They are at most 0.01 eV apart, and the search goes no further. The density of states at the Fermi level, averaged over about 0.1 eV, is under 0.02 per eV per atom."]}, "run_times": {"this_calculation": ["The learned potential PET-MAD, first guess at the structure, which DFT may not use (80 atoms): 16 s on 4 vCPUs (AMD EPYC).", "r²SCAN+D3 single point, 5 runs (80 atoms): from 44 s (16 k-points, light settings) to 1.8 min (75 k-points) on 16 vCPUs (AMD EPYC), summing to 6.0 min.", "r²SCAN+D3 relaxation (80 atoms, 3×3×3 k-mesh, 4 steps): 1.9 min on 16 vCPUs (AMD EPYC).", "r²SCAN+D3 single point with band energies, 2 runs (80 atoms, 32 k-points): 96 s (bands at 3 k-points) and 3.3 min (bands at 40 k-points) on 16 vCPUs (AMD EPYC).", "s-dftd3, D3 dispersion energies at several volumes (80 atoms): 1 s on 4 vCPUs (Intel Xeon).", "Together these used 3.4 vCPU-hours."]}}